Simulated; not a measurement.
{"formula": "RbLiHfS3", "space_group": "Cmcm", "property": "point defect", "of": {"defect": "Li on Hf's site"}, "method": {"name": "HSE06 supercell at one k-point, with the atoms held where r²SCAN left them after a search in PBEsol, and corrected for its size", "program": "VASP 6.6.1, with our DFT code for the band gap and the permittivities, and pydefect 0.10.1 for the correction"}, "notes": ["Charges from +1 to −3 were calculated, in a supercell of 60 atoms whose images lie 10.0 Å apart. There, at one mean-value k-point, away from Γ, VASP relaxed 15 defect structures with PBEsol, and then, with r²SCAN, the best at each charge that the defect held. A relaxation stops, often at its first step in the second functional, once it is predicted to gain under 4 meV more in the first or 8 meV in the second, and that gain is counted. One that runs out of steps may have up to 50 meV left. The size correction (after Kumagai and Oba) uses a static permittivity of 7 to 42 by axis.", "This Li has no valence electron left to give once the defect's charge is −3, so at −1 the further holes are on the host's atoms. Only the nearest neighbours are listed, so longer bonds may be left out.", "The remaining notes are on the crystal's structure and ground state.", "The gap in r²SCAN is typically 20 to 30% too narrow, by our tests."], "caution": "Some of these results are doubtful; see the notes after them.", "values": {"host_band_gap_eV": 2.51, "stable_charges": [0, -1, -3], "further_charges_may_be_stable": true, "transition_levels": [{"charges": "0/-1", "above_valence_band_eV": null, "below_conduction_band_eV": null}, {"charges": "-1/-3", "above_valence_band_eV": 1.21, "below_conduction_band_eV": 1.31}]}, "structure": {"cell": {"a": 3.789, "b": 14.504, "c": 9.967}, "sites": [["Rb", "4c", 0, 0.2624, 0.25], ["Li", "4c", 0, 0.5432, 0.25], ["Hf", "4a", 0, 0, 0], ["S", "4c", 0, 0.9517, 0.25], ["S", "8f", 0, 0.3837, 0.5433]], "relaxed_in": "r²SCAN", "starting_structure": "a calculated one, made by putting other elements into a structure from the Materials Project or the Crystallography Open Database and relaxing it with the learned potential PET-OMat"}, "ground_state": {"method": "r²SCAN", "program": "our DFT code", "energy_above_hull_meV_per_atom": 6, "magnetic_order": "none"}, "notes_on_the_results": {"notes": ["VASP then ran HSE06 on three of the defect's structures and on the perfect cell, with the atoms held. Those are the states that were stable in r²SCAN or might become so, and the hybrid hasn't tested any other charge. The valence-band top is the perfect cell's highest level, moved by r²SCAN's step from its k-point to the true top, and the gap of 2.5 eV is HSE06's by our DFT code. These values leave out spin–orbit coupling, which narrows the ground state's gap by 0.02 eV.", "As the Fermi level rises through the gap, the defect's charge goes from 0 to −1, then −3. (0/−1) isn't settled: at a charge of 0, its hole might trap itself in so polar a crystal, and no distortion that would trap it was calculated. (−1/−3) lies 1.21 eV above the valence-band top and 1.31 eV below the conduction-band bottom. It takes more than one electron at once (negative U), and there the charge −2 lies 0.47 eV higher. It isn't known whether the defect can turn positive.", "Counting from the valence-band top, the study from r²SCAN's energies, in the same gap, has (0/−1) not settled; (−1/−3) at 1.04 eV.", "At a charge of −3, it has 6 S at 2.72 to 2.82 Å and 4 Li at 3.09 to 3.13 Å, where Hf had 6 S at 2.58 Å and 4 Li at 3.19 Å. At a charge of −1, it has 6 S at 2.44 to 2.81 Å and 2 Li at 2.86 Å, where Hf had 6 S at 2.58 Å, and lies 0.5 Å off the site, and two S have formed a bond of 2.12 Å.", "HSE06 often makes so wide a gap too narrow, by a few tenths of an eV or, in the widest, by over 2 eV, so levels may lie further from one edge or both than is given, and one just inside the true gap may be missed.", "Another form of this crystal is 2 meV per atom lower, so this one may be unstable to a distortion that this supercell can't hold."], "on_the_method": {"known_error": "This sort of defect wasn't checked systematically, but donors' levels deeper than 0.1 eV were 0.3 eV from measured ones on average, and anion vacancies' 0.5 eV."}}, "run_times": {"this_property": ["Our DFT code, r²SCAN single point (12 atoms, 48 k-points): 9 s on 4 vCPUs (AMD EPYC).", "Our DFT code, HSE06 single point with band energies (12 atoms, 48 k-points, bands at 3 k-points): 77 s on 16 vCPUs (AMD EPYC).", "Our DFT code, r²SCAN single point with band energies (12 atoms, 80 k-points, bands at 4 k-points): 11 s on 4 vCPUs (AMD EPYC).", "Our DFT code, r²SCAN DFPT Γ-point phonons, permittivity and Born charges with their ground state (12 atoms, 81 k-points, 375-point k-mesh for the density and further k-points of its own for the field's response): 87 s on 16 vCPUs (AMD EPYC).", "pydefect, finite-size charge corrections, 26 runs: 2 to 5 s each on 4 vCPUs (Intel Xeon), summing to 69 s.", "Its runs, timed or not, include those on the perfect crystal, and the semilocal search for the defect's structures."]}}